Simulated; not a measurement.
{"formula": "Ba3AlSb2O9", "space_group": "P-3m1", "property": "optical response and colour of a metal", "method": {"name": "r²SCAN", "program": "dft", "known_error": "In our tests on 21 metals, its reflectance near 633 nm missed the measured one by 4 percentage points in the median, but by 19 to 28 in copper, TiN and AuAl₂, and in an earlier test by 38 in VN."}, "notes": ["The spectrum is that of independent particles, without local fields or spin–orbit coupling. The free electrons' damping isn't calculated, but taken as 0.1 eV. The transitions between bands are smeared by 0.1 eV, and their lifetimes, which would smooth peaks and dips, are left out.", "A reflectance is a flat surface's at normal incidence, and the colour is that of its mirror reflection in daylight. They and ε are means over polarisations. The film is free-standing and has that mean ε, and the sunlight is AM1.5G. The sphere is far smaller than the wavelength, and a value for a range is a mean over photon energy. The dip is the lowest clear local minimum from 390 to 750 nm, and its place is only rough.", "The lowest plasmon is taken as the first energy at which ε₁ rises through zero with an ε₂ under 2, or under 5 if that zero is sharp. The strongest peak of energy loss can lie far higher."], "caution": "The crystal's structure or ground state is in some doubt; see the notes after the results.", "values": {"unscreened_plasma_energy_of_free_electrons_eV": 2.58, "least_unscreened_plasma_energy_over_polarisations_eV": 1.19, "polarisation_of_plasmon_and_onset": "across c", "lowest_plasmon_eV": 1.43, "interband_onset_eV": 4.48, "width_of_clear_window_above_plasmon_eV": 3.04, "reflectance_percent": {"450 nm": 8, "550 nm": 11, "633 nm": 11, "650 nm": 10}, "permittivity_at_633_nm": {"ε1": 3.2, "ε2": 2.1}, "dip_in_reflectance": {"wavelength_nm": 480, "reflectance_percent": 8}, "interband_ε2": {"0.5 eV": 0.0, "0.75 eV": 0.0, "1 eV": 0.0, "1.25 eV": 0.0, "1.5 eV": 0.22, "2 eV": 2.1, "3 eV": 0.23, "5 eV": 1.6}, "colour_CIELAB": {"L*": 38, "a*": 3, "b*": 7, "C*": 7}, "sunlight_absorbed_by_an_opaque_piece_percent": 73, "daylight_through_a_10_nm_film_percent": 84, "width_of_hyperbolic_range_eV": 0.85, "absorption_of_a_small_sphere_in_water_um2_per_um3": {"400 to 700 nm": 4.9, "700 to 1350 nm": 18}, "mean_interband_ε2_from_800_to_2500_nm": 0.03}, "structure": {"cell": {"a": 5.75, "c": 7.065}, "sites": [["Ba", "1a", 0, 0, 0], ["Ba", "2d", "1/3", "2/3", 0.3349], ["Al", "1b", 0, 0, 0.5], ["Sb", "2d", "1/3", "2/3", 0.8194], ["O", "3e", 0.5, 0, 0], ["O", "6i", 0.1626, 0.8374, 0.6612]], "relaxed_in": "r²SCAN", "starting_structure": "a calculated one from the Alexandria database"}, "ground_state": {"method": "r²SCAN", "program": "dft", "energy_above_hull_meV_per_atom": 55, "magnetic_order": "none"}, "notes_on_the_results": {"notes": ["The free electrons' plasma energy is 2.58 eV (3.0 across c and 1.2 along c). The plasmon is given for light polarised across c, where the crystal conducts best. With the transitions between bands, the lowest plasmon lies at 1.43 eV, where that polarisation's ε₁ rises through zero and ε₂, with the free electrons' part, is 0.32. By axis, the lowest plasmons are: 1.43 eV across c and 0.48 eV along c.", "Up to 8 eV, the mean ε₂ of the transitions between bands has local peaks of 2.2 at 2.0 eV and 1.6 at 5.0 eV. For light polarised across c, the ε₂ of the transitions between bands first reaches 1 at 4.48 eV. It stays under 1 from the plasmon up to 4.48 eV, which is a clear window of 3.04 eV.", "At 633 nm, by axis, ε is 1.8 + 0.48i across c and 6.1 + 5.5i along c. Depending on the polarisation, it reflects 3% across c and 26% along c, a contrast of 24 points by the unrounded values.", "Between 0.5 and 5 eV, a small sphere of it in water absorbs with its most prominent peak at 1.09 eV, where its cross-section for each volume is 107 μm² per μm³ and ε is −3.4 + 0.71i for the polarisation that absorbs most. The sphere's plasmon needs ε₁ near −3.5 and a small ε₂.", "From 0.53 eV to 1.38 eV the crystal is hyperbolic: ε₁ is negative for one polarisation and positive for another, and in both larger in size than ε₂. The loss matters least at 0.84 eV, where ε is −8.7 + 1.5i across c and 4.1 + 0.24i along c. Its lower end is set by the positive ε₁, and just beyond it ε is 0.75 + 0.98i along c. Its upper end is set by the negative ε₁, and just beyond it ε is −0.33 + 0.35i across c.", "The remaining notes are on the crystal's structure and ground state.", "By the formula's charges, its Sb has a partly filled s shell, so in the real crystal those ions may split into two valences and open a gap. In our tests BaBiO₃, SrBiO₃ and BiO₂ were metals with one Bi site, but had gaps in lower forms with two."]}, "run_times": {"this_property": ["r²SCAN single point with independent-particle optics (15 atoms, 288 k-points, 138 bands, k·p interpolation between the k-points): 2.3 min on 4 vCPUs (Intel Xeon)."]}}